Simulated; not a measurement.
{"formula": "FeC6O2N6H8", "space_group": "C2/m", "property": "electric field gradients and quadrupole couplings", "method": {"name": "r²SCAN+rVV10", "program": "dft", "known_error": "In our tests on 74 crystals, none a known magnet or with a U, 83 quadrupole couplings lay typically 10% from the measured ones, but small ones can be far off, and in four salts with nearly degenerate d orbitals Fe's Mössbauer splittings were mostly 1.6 to 3 times too large."}, "notes": ["The gradients are for atoms at rest. Vzz is the tensor's principal value of largest size. A coupling is the size of eQVzz/h, for the isotope's tabulated quadrupole moment Q (Stone, IAEA, INDC(NDS)-0833, 2021). A site's number counts its element's sites in the structure's order.", "The gradients are those of the magnetic state, whose order, uneven filling of the orbitals or slight distortion can give a site a gradient or an asymmetry that the structure's symmetry forbids. Where it makes a site's atoms differ, the largest is given. An NQR line leaves out the hyperfine field of that order, which would split it.", "Our tests had no ²H, and no ¹⁴N in a molecule. Where water or a CH₃, NH₃ or NH₄ group turns, a measured coupling is an average, and can be far smaller.", "The remaining notes are on the crystal's structure and ground state.", "Without a U, the gap in r²SCAN+rVV10 of a compound with moments on an open d shell can be several times too narrow.", "r²SCAN+rVV10 can choose the wrong magnetic order, or give one to a crystal that really has none."], "caution": "Some of these results are doubtful; see the notes after them.", "structure": {"cell": {"a": 11.922, "b": 7.385, "c": 6.346, "beta": 120}, "sites": [["Fe", "2a", 0, 0, 0], ["C", "4i", 0.2325, 0, 0.8823], ["C", "8j", 0.0831, 0.3473, 0.353], ["O", "4i", 0.1869, 0, 0.0523], ["N", "4i", 0.3758, 0, 0.5308], ["N", "8j", 0.0518, 0.2045, 0.264], ["H", "4i", 0.148, 0, 0.7003], ["H", "4i", 0.259, 0, 0.2216], ["H", "8j", 0.2097, 0.3786, 0.0936]], "relaxed_in": "r²SCAN+rVV10", "starting_structure": "a measured one from the Crystallography Open Database"}, "values": {"sites": {"Fe": {"Vzz_1e21_V_per_m2": 18.6, "asymmetry": 0.11}, "C1": {"Vzz_1e21_V_per_m2": 4.66, "asymmetry": 0.1}, "C2": {"Vzz_1e21_V_per_m2": -2.49, "asymmetry": 0.13}, "O": {"Vzz_1e21_V_per_m2": -17.1, "asymmetry": 0.77, "isotope": "17O", "quadrupole_coupling_size_MHz": 10.6, "highest_NQR_line_MHz": 2.91}, "N1": {"Vzz_1e21_V_per_m2": 8.07, "asymmetry": 0.52, "Vzz_axis": "along b", "isotope": "14N", "quadrupole_coupling_size_MHz": 3.99, "highest_NQR_line_MHz": 3.51}, "N2": {"Vzz_1e21_V_per_m2": -3.14, "asymmetry": 0.94, "Vzz_axis": "towards a neighbouring C", "isotope": "14N", "quadrupole_coupling_size_MHz": 1.55, "highest_NQR_line_MHz": 1.53}, "H1": {"Vzz_1e21_V_per_m2": 2.72, "asymmetry": 0.09, "isotope": "2H", "quadrupole_coupling_size_MHz": 0.188, "highest_NQR_line_MHz": 0.145}, "H2": {"Vzz_1e21_V_per_m2": 3.19, "asymmetry": 0.16, "isotope": "2H", "quadrupole_coupling_size_MHz": 0.22, "highest_NQR_line_MHz": 0.174}, "H3": {"Vzz_1e21_V_per_m2": 2.66, "asymmetry": 0.1, "isotope": "2H", "quadrupole_coupling_size_MHz": 0.184, "highest_NQR_line_MHz": 0.142}}}, "ground_state": {"method": "r²SCAN+rVV10", "program": "dft", "energy_above_hull_meV_per_atom": 306, "magnetic_order": "antiferromagnetic"}, "notes_on_the_results": {"notes": ["By Löwdin's projections, N1's p orbital along the axis of Vzz holds 1.12 electrons, and the two across it 1.49 each on average; N2's p orbital along the axis of Vzz holds 1.44 electrons, and the two across it 1.24 each on average. These counts move charge from anions to cations, so they compare only between sites with like neighbours, and to about 0.03 electron. In our tests such counts followed large changes of a gradient, but not always those of about 10%.", "Where the asymmetry is near 1, Vzz's sign and axis say little."]}, "run_times": {"this_property": ["r²SCAN+rVV10 single point with electric field gradients (46 atoms, 90 k-points, spin-polarised): 51 s on 16 vCPUs (AMD EPYC).", "r²SCAN+rVV10 single point (46 atoms, 90 k-points, spin-polarised): 95 s on 16 vCPUs (AMD EPYC).", "Together these used 39 vCPU-minutes."]}}